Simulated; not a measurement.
{"property": "capture of carriers at a defect's level", "host": "wurtzite AlN", "formula": "AlN", "space_group": "P6_3mc", "defect": "Be on a site of Al next to Li on a site of Al", "symbol": "Be_Al–Li_Al", "level": "(-2/-3)", "series": ["Capture at the levels of Be_Al–Li_Al in wurtzite AlN", "Capture at the (-2/-3) level of Be_Al in wurtzite AlN, alone and with a neighbouring defect", "Capture at the (-2/-3) level of Li_Al in wurtzite AlN, alone and with a neighbouring defect"], "method": "Every value is calculated by DFT, and not measured, in our plane-wave PAW DFT code. Each is under its method's name: the screened hybrid HSE06; DD-r²SCAN, which is r²SCAN with a share of 1/ε∞ = 0.236 of unscreened exact exchange; the middle-range hybrid HISS; or plain r²SCAN, whose gap is too narrow. The cell has 160 sites, on r²SCAN's lattice, with one mean-value k-point and smooth cutoffs centred on 480 eV (HSE06 and HISS) and 510 eV (DD-r²SCAN and r²SCAN). Each charge's start came from a search of many sites, shapes and spins in r²SCAN and HSE06, on an earlier build. HSE06 relaxed those starts. To find two states that a downhill path joins, one charge's structure is then given the other charge and relaxed. Each method relaxed both states at those spins, and followed each along the line through the minima, with closed shells kept unpolarised. Lower electronic states were searched for at both minima's structures, and not at the other points. The points take a looser SCF tolerance than the default, which moved a test's energy by under 0.2 meV. Where the carrier leaves its orbital on the defect, the difference of the two curves is extended as a straight line. Levels have Kumagai and Oba's correction (Phys. Rev. B 89, 195205), and count from that method's own band edges. The ions beyond the cell are added, as a second vibration that a point charge displaces, to the relaxation energies, Huang–Rhys factors, light, barriers and cross-sections. Cross-sections follow Alkauskas, Yan and Van de Walle (Phys. Rev. B 90, 075202), on each method's anharmonic curves. All take HSE06's electron–phonon coupling with the bands within 26 meV of the edge, uncorrected for the cell's charge, and a point charge's Sommerfeld factor at HSE06's harmonic mean mass. That analysis is by our own code. There is no spin–orbit coupling, dispersion term, vibrational entropy or narrowing of the gap by vibrations.", "lab_check": {"result": "This kind missed most of the marks that were set before it was compared with measurements. Only its levels passed. The figures are HSE06's, mostly for Si, Ge and GaN, and no gate oxide or silicon nitride was checked.", "levels": "Passed in HSE06 and DD-r²SCAN, and missed in the other two. 55 of 57 were found, and missed by 0.13 eV on average (10% of the gap), and by up to 0.67. DD-r²SCAN's missed by 0.13, HISS's by 0.18 and r²SCAN's by 0.28. Differences within a host missed by 0.14 eV, which is 90% of their mean size, though those over 0.2 eV had the right sign in 93% of pairs. The only three in oxides (Ga₂O₃ and ZnO) were all about 0.4 eV too shallow (34 to 71% of their depth). HSE06's gaps of GaN and AlN are 8% too narrow, and the other hybrids' 5 to 16% too wide. Oxides' gaps may be further off.", "relaxation_energies": "Missed. 20 were too large by 0.17 eV on average (53% of the measured mean), as an offset and not a factor, and the other hybrids' were larger still. In GaN about 0.07 eV of that comes from how the measured ones are defined. Changes within a host were good to 28%, and those over 0.1 eV had the right sign in 96% of pairs. Ten phonon energies were 37% too low, largely as they leave out the ions beyond the cell.", "light": "Missed. All 16 energies were too low, by 0.45 eV on average (17%; DD-r²SCAN's missed by 12% and HISS's by 11%) and by up to 1.3 in ZnO, though changes over 0.2 eV within a host all had the right sign. Ten widths in GaN were within 11% on average, but their order was unreliable.", "cross_sections": "Missed badly. 30 of 44 got a value. The 16 that release under three times their relaxation energy were off by a median factor of 10, and by up to 10⁵. The other 14 were off by a median factor of about 6,000, and by up to 10¹⁰ or more, nearly all too low, as were all 7 at attractive centres.", "barriers": "Missed. The cross-sections' own had a value for only 11, which missed by 0.02 eV on average, or as much as their size. Of the 16 classical barriers on the curves, 8 were under 0.1 eV, and the rest were 0.12 to 2.3 eV. So a high barrier or a small cross-section here doesn't show that the real capture is slow."}, "known_error": "A random sample, of 69 levels of 25 defects, was repeated in HSE06 in a cell about twice as large, at one k-point. In gaps over 2 eV the levels moved by 0.3% of the gap on average, the relaxation energies by 1.5% of their mean and the barriers by 5% of theirs. In narrower gaps those were 1.3%, 7% and 27%, the last mostly in a few cases. Cross-sections typically moved under twofold, but at worst by over 10⁵ (in Ge). By the later, fuller set of those repeats, about one in nine distances between the minima, and one in seven Huang–Rhys factors, moved by 10% or more. Searching 26 crossings in all coordinates changed their barriers by about 20% of their mean, and lowered 5 by over 0.1 eV. In a small cell, VASP's HSE06 repeated 172 sums of the two relaxation energies to 0.3% of their mean in the wider gaps, and to 0.5% in the narrower. In one more it ended in another electronic state, and was 55% higher. A barrier that rests on an extended curve is rough. Searching 61 defects again, with three times the random moves, found a lower state at 7 of their 183 stable charges (4%).", "definitions": "Q is the mass-weighted distance along the straight line from the higher charge's minimum (x = 0) to the lower's (x = 1). A charge's relaxation energy is its energy at the other's structure above its own minimum. Its phonon energy is from the cell's curvature along Q about that minimum, and its Huang–Rhys factor counts the phonons in its relaxation. A barrier on the curves is the least classical energy at which the two states meet, with the carrier at its band's edge. Tunnelling or a crossing off the line can make a real activation energy far lower, and a repulsive centre's field adds to it. Marcus's is (released − λ)²/4λ, for the mean relaxation energy λ, where the two are within twofold. A capture is inverted if it releases more than the final charge's relaxation energy. Light's energies are vertical ones, between the level and that band's edge. They're given where they lie in the gap and both charges keep the carrier on the defect, and don't show that it glows. A width is at half height, for a Gaussian. It takes one vibration along the line for all those in the cell, and so is narrower than they would give wherever soft and stiff ones both take part. A cross-section is for direct capture by many phonons alone, into one final structure, and is the coefficient over √(3kT/m), with the density-of-states mass. It leaves out capture through excited or hydrogen-like states, other vibrations, Auger capture and light, so a real one can be far larger. The carrier is taken to be in its band, though many oxides trap holes by themselves. A host's atom between the sites, with an empty site beside it, has sometimes just swung aside by about 1 Å, with its bonds whole. A small v is a vacancy.", "band_gap_eV": {"HSE06": 5.59, "DD-r²SCAN": 6.65, "HISS": 6.62, "r²SCAN": 4.91}, "level_above_valence_band_eV": {"HSE06": 2.79, "DD-r²SCAN": 3.36, "HISS": 3.32, "r²SCAN": 2.27}, "distance_between_the_minima_u½Å": {"HSE06": 1.23, "DD-r²SCAN": 1.24, "HISS": 1.26, "r²SCAN": 1.14}, "longest_move_of_an_atom_Å": {"HSE06": 0.18, "DD-r²SCAN": 0.19, "HISS": 0.2, "r²SCAN": 0.16}, "part_of_each_relaxation_energy_from_ions_beyond_the_cell_eV": 0.2, "states": [{"charge": -2, "net_spin_μB": 1, "structure_in_HSE06": "One Be lies on a 4-fold site of Al, with 4 N at 1.77 to 1.85 Å. One Li lies on a 4-fold site of Al, with 4 N at 1.95 to 2.33 Å. Those two atoms are 3.26 Å apart.", "relaxation_energy_eV": {"HSE06": 0.87, "DD-r²SCAN": 0.96, "HISS": 1.02, "r²SCAN": 0.72}, "phonon_energy_meV": {"HSE06": 61, "DD-r²SCAN": 64, "HISS": 64, "r²SCAN": 60}, "Huang_Rhys_factor": {"HSE06": 13.0, "DD-r²SCAN": 14.0, "HISS": 15.0, "r²SCAN": 10.0}}, {"charge": -3, "net_spin_μB": 0, "structure_in_HSE06": "One Be lies on a 4-fold site of Al, with 4 N at 1.69 to 1.89 Å. One Li lies on a 4-fold site of Al, with 4 N at 2.02 to 2.07 Å. Those two atoms are 3.02 Å apart.", "relaxation_energy_eV": {"HSE06": 0.95, "DD-r²SCAN": 1.01, "HISS": 1.05, "r²SCAN": 0.87}, "phonon_energy_meV": {"HSE06": 68, "DD-r²SCAN": 69, "HISS": 70, "r²SCAN": 68}, "Huang_Rhys_factor": {"HSE06": 13.0, "DD-r²SCAN": 13.0, "HISS": 14.0, "r²SCAN": 12.0}}], "electron_capture": {"reaction": "Be_Al–Li_Al(-2) + e⁻ → Be_Al–Li_Al(-3)", "centre": "repulsive", "energy_released_eV": {"HSE06": 2.81, "DD-r²SCAN": 3.28, "HISS": 3.3, "r²SCAN": 2.64}, "Marcus's_barrier_eV": {"HSE06": 0.98, "DD-r²SCAN": 1.35, "HISS": 1.23, "r²SCAN": 1.08}, "emitted_light_eV": {"HSE06": 1.85, "DD-r²SCAN": 2.28, "HISS": 2.25, "r²SCAN": 1.77}, "its_width_at_0_K_eV": {"HSE06": 0.62, "DD-r²SCAN": 0.64, "HISS": 0.65, "r²SCAN": 0.61}, "absorbed_light_that_frees_the_carrier_eV": {"HSE06": 3.68, "DD-r²SCAN": 4.24, "HISS": 4.32, "r²SCAN": 3.36}, "direct_multiphonon_cross_section_at_300_K_cm²": {"HSE06": "under 1e-24", "DD-r²SCAN": "under 1e-24", "HISS": "under 1e-24", "r²SCAN": "under 1e-24"}, "in_HSE06": {"coupling_eV_per_u½Å": 0.0023, "coupling_taken_at": "Be_Al–Li_Al(-3)", "Sommerfeld_factor_at_300_K": 0.00012}}, "hole_capture": {"reaction": "Be_Al–Li_Al(-3) + h⁺ → Be_Al–Li_Al(-2)", "centre": "attractive", "energy_released_eV": {"HSE06": 2.79, "DD-r²SCAN": 3.36, "HISS": 3.32, "r²SCAN": 2.27}, "barrier_rests_on_an_extended_curve_in": "HSE06, DD-r²SCAN and HISS", "barrier_on_the_curves_eV": {"r²SCAN": "not found, as the level stops moving"}, "Marcus's_barrier_eV": {"HSE06": 0.96, "DD-r²SCAN": 1.44, "HISS": 1.25, "r²SCAN": 0.69}, "emitted_light_eV": {"HSE06": 1.91, "DD-r²SCAN": 2.41, "HISS": 2.3, "r²SCAN": 1.55}, "its_width_at_0_K_eV": {"HSE06": 0.57, "DD-r²SCAN": 0.61, "HISS": 0.64, "r²SCAN": 0.48}, "absorbed_light_that_frees_the_carrier_eV": {"HSE06": 3.74, "DD-r²SCAN": 4.37, "HISS": 4.37, "r²SCAN": 3.13}, "doubts_on_the_cross_section": "In HSE06 the capture releases over three times its relaxation energy, where one vibration gives far too little, and other routes usually take over. An attractive centre often captures much faster through its hydrogen-like states.", "direct_multiphonon_cross_section_at_300_K_cm²": {"HSE06": 4.7e-20, "DD-r²SCAN": 1.7e-22, "HISS": 7.7e-22}, "its_range_among_the_hybrids_in_decades": 2.4, "in_HSE06": {"coupling_eV_per_u½Å": 0.07, "coupling_taken_at": "Be_Al–Li_Al(-2)", "Sommerfeld_factor_at_300_K": 47.0, "coefficient_at_300_K_cm³_per_s": 4.4e-13, "cross_section_cm²": {"150 K": 4.7e-20, "450 K": 1.1e-19}, "its_activation_energy_near_300_K_eV": 0.03}}, "agreement_between_methods": {"the_level_lies": {"in the gap's lower half": "HSE06 and r²SCAN", "in the gap's upper half": "DD-r²SCAN and HISS"}, "the_lower_barrier_on_the_curves_is": {"the electron's": "HSE06, DD-r²SCAN and HISS"}, "the_electron's_capture_is": {"inverted": "HSE06, DD-r²SCAN, HISS and r²SCAN"}, "the_hole's_capture_is": {"inverted": "HSE06, DD-r²SCAN, HISS and r²SCAN"}, "range_of_λ_among_the_hybrids_as_percent_of_its_mean": 13}, "atoms_in_HSE06": {"orbital_that_takes_the_carrier": "By Löwdin's projections at x = 0.5 and one k-point, which can make like atoms differ, it has 69% on N1 (mostly p) and 6% on N4 (mostly p), and 1% on the half of the atoms that is furthest from the defect.", "bonds_and_near_distances_that_change_most_Å_from_-2_to_-3": ["N1–Li1 2.331 → 2.016", "N6–Li1 1.978 → 2.065", "Al1–N1 1.899 → 1.815", "N7–Li1 1.989 → 2.072", "Al2–N1 1.883 → 1.803", "N1–Be1 1.768 → 1.693"], "columns": "atom | place at x = 0, in Å from the defect's middle | move to x = 1, in Å | moments at x = 0 and 1, in μB | Bader charges likewise", "nearest_atoms": ["Be1 | 0.83 -1.40 0.00 | 0.03 0.10 -0.04 | 0.02 0.00 | 1.72 1.72", "Li1 | -0.83 1.40 0.00 | 0.15 -0.10 -0.05 | 0.02 0.00 | 0.87 0.87", "N1 | 1.05 0.22 -0.69 | -0.10 0.07 0.05 | 0.70 0.00 | -1.78 -2.44", "N2 | 0.85 -1.35 1.80 | 0.01 0.00 0.01 | 0.00 0.00 | -2.48 -2.48", "N3 | -0.66 -2.22 -0.62 | -0.01 -0.01 -0.01 | 0.00 0.00 | -2.47 -2.47", "N4 | 2.36 -2.22 -0.63 | 0.03 -0.03 0.01 | 0.06 0.00 | -2.43 -2.47", "N5 | -2.36 0.39 -0.68 | -0.01 0.00 0.00 | 0.01 0.00 | -2.44 -2.45", "N6 | -0.70 3.25 -0.68 | -0.01 0.02 0.00 | 0.01 0.00 | -2.44 -2.45", "N7 | -0.70 1.35 1.99 | -0.01 0.01 0.04 | 0.02 0.00 | -2.44 -2.45", "Al1 | 0.84 0.42 -2.56 | 0.00 0.00 0.12 | 0.03 0.00 | 2.48 2.47", "Al2 | 2.41 1.34 -0.03 | -0.06 -0.06 -0.04 | 0.03 0.00 | 2.48 2.47"]}, "curves_in_HSE06": {"columns": "x | Q in u½Å | the cell's energy in eV above its own minimum, of Be_Al–Li_Al(-2) | of Be_Al–Li_Al(-3). Brackets mark a point that the curve leaves out, as one charge's electrons are changing their state there or before it, and a dash one that wasn't obtained.", "points": ["-2.02 | -2.48 | 2.587 | 5.902", "-1.46 | -1.80 | 1.391 | 4.094", "-0.95 | -1.16 | 0.594 | 2.658", "-0.45 | -0.56 | 0.138 | 1.535", "0.00 | 0.00 | 0.000 | 0.753", "0.25 | 0.31 | 0.042 | 0.433", "0.50 | 0.61 | 0.170 | 0.197", "0.75 | 0.92 | 0.382 | 0.050", "1.00 | 1.23 | 0.675 | 0.000", "1.42 | 1.74 | (1.211) | 0.153", "1.82 | 2.24 | – | 0.623", "2.21 | 2.71 | – | 1.432", "2.58 | 3.17 | – | 2.646"]}, "host_crystal": {"primitive_cell_Å": ["3.1071 0.0000 0.0000", "-1.5536 2.6908 0.0000", "0.0000 0.0000 4.9789"], "supercell_matrix": [[-4, 0, 0], [1, -2, 2], [2, 5, 0]], "nearest_image_Å": 12.4, "means_over_directions_in_r²SCAN": {"optical_permittivity": 4.24, "static_permittivity": 8.23, "mean_longitudinal_optical_phonon_meV": 113}, "masses_of_one_band_and_valley_in_HSE06": {"electron": {"density_of_states": 0.3, "harmonic_mean": 0.3}, "hole": {"density_of_states": 1.6, "harmonic_mean": 0.64}}}, "notes_on_the_results": {"notes_with_values_in_HSE06_unless_they_name_another_method": ["In the search for starts this pair at -2 and -3 lay above its separated parts at every Fermi level, so there it isn't bound, and would last only while they can't move.", "In r²SCAN the level stops moving along the line before it reaches the valence band. An excited state, which an extended curve may follow, or other motions could still take it there, so this doesn't show that holes are captured slowly."]}, "run_times": ["HSE06 relaxation and search for lower electronic states in our DFT code, 3 runs (160 atoms): 20 to 31 s each on one H100.", "HSE06 in our DFT code: both charges' relaxations, the points of both curves, and the searches for lower electronic states (160 atoms): 135 s on one H100.", "HSE06 relaxation of the perfect supercell, and band edges in the primitive cell, in our DFT code (160 atoms): 16 s on one H200.", "HSE06 electron–phonon couplings with the band edges in our DFT code (160 atoms): 94 s on one H100.", "DD-r²SCAN in our DFT code: both charges' relaxations, the points of both curves, and the searches for lower electronic states (160 atoms): 146 s on one H100.", "DD-r²SCAN relaxation of the perfect supercell, and band edges in the primitive cell, in our DFT code (160 atoms): 17 s on one H200.", "HISS in our DFT code: both charges' relaxations, the points of both curves, and the searches for lower electronic states (160 atoms): 158 s on one H100.", "HISS relaxation of the perfect supercell, and band edges in the primitive cell, in our DFT code (160 atoms): 34 s on one H200.", "r²SCAN in our DFT code: both charges' relaxations, the points of both curves, and the searches for lower electronic states (160 atoms): 523 s on 32 vCPUs (AMD EPYC 9755).", "r²SCAN relaxation of the perfect supercell, and band edges in the primitive cell, in our DFT code (160 atoms): 12 s on one H200."]}